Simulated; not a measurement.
{"formula": "La3Mg2", "space_group": "I4/mmm", "property": "plasma frequency and Fermi velocity", "method": {"name": "r²SCAN", "program": "The DFT code and BoltzTraP2 26.3.1", "known_error": "In our tests on 28 metals, its plasma frequencies missed the measured ones by 13% in the median and were mostly too high, most of all in the magnets Fe and FeSn, at 1.7 and 2.6 times the measured."}, "notes": ["BoltzTraP2 interpolated the bands from 455 irreducible k-points. The sums over the Fermi surface are at 300 K, without spin–orbit coupling. The plasma frequency is Drude's, unscreened. All electrons are taken to have one mean free path λ, which isn't calculated. Correlations that make electrons heavier are left out.", "These are the figures of the magnetic order that is given, and can change much with that order."], "caution": "The crystal's structure or ground state is in some doubt; see the notes after the results.", "structure": {"cell": {"a": 4.004, "c": 20.6}, "sites": [["La", "2a", 0, 0, 0], ["La", "4e", 0, 0, 0.1889], ["Mg", "4e", 0, 0, 0.4048]], "relaxed_in": "r²SCAN", "starting_structure": "a calculated one from the Alexandria database"}, "values": {"plasma_frequency_eV": 2.55, "rms_fermi_velocity_1e5_m_per_s": 3.07, "resistivity_times_mean_free_path_1e-16_ohm_m2": 25.1, "lowest_plasma_frequency_eV": 0.94, "highest_plasma_frequency_eV": 3.06, "resistivity_times_mean_free_path_along_best_axis_1e-16_ohm_m2": 18.1, "resistivity_times_mean_free_path_along_worst_axis_1e-16_ohm_m2": 111}, "ground_state": {"method": "r²SCAN", "program": "dft", "energy_above_hull_meV_per_atom": 11, "magnetic_order": "antiferromagnetic", "kind_of_order_is_decided_in_this_method": false}, "notes_on_the_results": {"notes": ["The plasma frequency is 3.06 eV in the ab plane and 0.94 along c, with a root mean square of 2.55. On their own k-mesh, these sums have 0.87 states per eV and atom at the Fermi level.", "The resistivity times λ is 18.1 × 10⁻¹⁶ Ω m² in the ab plane and 111 along c, with a harmonic mean of 25.1.", "The remaining notes are on the crystal's structure and ground state.", "The magnetic order is undecided, since the lowest states are too close to rank with confidence. DFT often gives a metal weak moments that the real one lacks, so this one's may not be real."]}, "run_times": {"this_property": ["r²SCAN single point with band energies, 7 runs (10 atoms, 392 k-points, spin-polarised): from 24 s (bands at 40 k-points) to 83 s (bands at 455 k-points) on 16 vCPUs (AMD EPYC), summing to 6.3 min.", "BoltzTraP2, band interpolation and Boltzmann transport, 4 runs (10 atoms, 18 bands): from 4 s (40 irreducible k-points) to 6 s (455 irreducible k-points) on 4 vCPUs (Intel Xeon), summing to 20 s.", "Together these used 1.7 vCPU-hours."]}}